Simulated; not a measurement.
{"step": "Si2H6* → SiH3SiH2* + H*", "covered_by": "CH2CHCH2*, 3 in the cell, or 2.9 a nm²", "face": "δ-Ni₂Si(100)", "about": "Part of a network of reactions for the thermal atomic layer deposition of Ni2Si on itself. The slab was cut from the crystal at rev-vdW-DF2's lattice (a = 5.016, b = 3.715, c = 7.040 Å), and is 6.9 Å thick, with its lowest 44% of atoms held and Ni outermost. In rev-vdW-DF2 it had the lowest surface energy, by only 1 to 3%, of 57 endings of 9 low-index faces that aren't polar, each in its smallest cell, at chemical potentials midway between those of the film's equilibria with its two neighbouring solids. In rev-vdW-DF2's tests of this slab with Cl, CO and an adatom, a finer k-mesh than the energies' moved an energy of adsorption by up to 0.007 eV (0.5%), a wider cell (where the site was the same) by 0.009 eV (0.7%), and more held layers by 0.07 eV (5.0%), where the percentages are of those energies' mean size. The film is taken to be this form of the crystal, though it may grow in another, or be amorphous.", "method": "Plane-wave PAW DFT in our DFT code. rev-vdW-DF2 made the structures and vibrations, from starts that learned potentials proposed, and r²SCAN+rVV10, optB88-vdW and RPBE are single points on those structures. optB88-vdW is close kin to rev-vdW-DF2, so their agreement shows little. RPBE has no dispersion, so it binds large fragments too weakly, to the slab and to each other. A star marks what is adsorbed. Energies are electronic, with no zero-point energy unless they say so. PET-MAD ran with D3 dispersion. The slab is Ni48Si24, with its lowest 32 atoms held, in a cell of 1.05 nm² by 25 Å, with a dipole correction. Its k-mesh is 2×2 shifted for structures and 3×3 for energies, which are extrapolated from a Gaussian smearing of 0.2 eV. Each energy had a search for lower electronic states. rev-vdW-DF2's also tested for a magnet, and the other methods have spin only where it found one. In a bond or a structure the slab's atoms are marked (s) and the layer's (l), and z is from the slab's highest atom under the layer alone. Atoms count as bonded within 1.22 times the sum of their covalent radii plus 0.1 Å, and hollows of different stacking aren't told apart. Wavenumbers are with the slab held still, so by the reduced mass the stretch of a bond to one of its atoms is too low, by up to about half where that atom is much the lighter. The layer is held still too, so the stretch of a heavy atom's bond to one of its light atoms can be several times too low. The layer's copies are spectators, and whatever the equation names is added to them. Every structure has that same count, which stay whole on the slab but are arranged anew, and its energy is taken against the layer alone, as its own search arranged it, which needn't be the lowest way. What is added can squeeze the spectators into the rest of a small cell, which can cost more than on a wide face at this coverage. Only a metal atom that is added, bare or in a complex, may bond to spectators, and not if one of its ligands is their like. Any other bond to one counts as another species, and so as another step. Whether such a layer would form, or last at a process's temperature, isn't tested here. Each reactant and product is at its lowest found, in a cell of its own with the whole layer. But Si2H6* was sought by landing the free molecule, so a lower form may lie behind a barrier. A path may pass through such a form, and the values still count from the given one.", "the_layer_alone_in_rev-vdW-DF2": {"copies_by_their_bonds": {"C to 1 Ni (×3)": 3}}, "search": "The learned potential PET-MAD began 18 scans and 40 guesses with the bonds half made, tried tops in 64 further arrangements of the spectators, and refined the lowest. DFT tried 3 of its lowest paths, and a lower one may exist. Moves between sites, of the spectators too, are taken to be faster than the step.", "known_errors": ["Against 15 barriers of small molecules on Ru, Rh, Ir and NiAl, derived from measurements (three are those of functionals that match molecular beams, one of them RPBE), the mean absolute error was 0.41 eV (46% of the mean size) in rev-vdW-DF2, 0.50 (55%) in r²SCAN+rVV10, 0.35 (39%) in optB88-vdW and 0.16 (18%) in RPBE. On average rev-vdW-DF2 put the 7 from the gas 0.56 eV (77%) too low, the 5 splittings on the surface 0.29 eV (31%) too low and the 3 recombinations 0.28 eV (22%) too high. In rev-vdW-DF2, 29 differences between them of over 0.2 eV (0.87 on average) were 58% off, and 86% had the right sign. So rev-vdW-DF2 missed our pass mark (0.2 eV and 25%, with differences under 50% off and 85% right in sign). RPBE met it. Trends between faces are barely tested. No measured case had a halogen, a precursor or a large ligand, or was on Mo or a silicide.", "That check is of clean faces. Among spectators only two values were checked, water's binding among O on Ru and CO's barrier to burning among O on Rh (with 0.44 of a layer, against the measured 0.5), and the mean absolute error was 0.18 eV (20% of the mean size) in rev-vdW-DF2, 0.33 (37%) in r²SCAN+rVV10, 0.18 (21%) in optB88-vdW and 0.27 (30%) in RPBE. These are too few for a pass.", "A lower arrangement may exist. A fragment that is no step's reactant has seldom had such a start.", "Of 161 random states and tops on covered faces, a search twice as long from another seed found one lower by over 0.1 eV for 29 (18%), by 1.12 eV at most, and only a higher one for 25. It found one for 1 of the 2 that had none.", "In 14 random cases with no spin in the narrower cells, VASP's r²SCAN+rVV10 gave the saddles' heights over their two ends within 0.008 eV of this program's on average (1.0% of their mean size), and 0.04 eV at worst."], "outcome": "The top is a saddle that was converged on DFT's forces, with a negative curvature along its mode. DFT relaxations from its two sides gave the structures before and after it. Those could stop at 0.05 eV/Å, so either may be a shelf and no true minimum.", "top_above_the_reactants_eV": {"covered": {"rev-vdW-DF2": 0.05, "r²SCAN+rVV10": 0.03, "optB88-vdW": 0.06, "RPBE": 0.02, "range": "0.04 eV, of values near zero (0.03 eV without RPBE)"}, "clean": {"rev-vdW-DF2": 0.02, "r²SCAN+rVV10": 0.01, "optB88-vdW": 0.04, "RPBE": 0.03}}, "top_above_the_free_molecule_eV": {"covered": {"rev-vdW-DF2": -1.75, "r²SCAN+rVV10": -2.2, "optB88-vdW": -1.5, "RPBE": -0.53, "range": "1.67 eV, 112% of their mean size (0.70 eV without RPBE)", "signs": "agree"}, "clean": {"rev-vdW-DF2": -2.98, "r²SCAN+rVV10": -3.44, "optB88-vdW": -2.67, "RPBE": -2.03}}, "top_above_the_products_eV": {"covered": {"rev-vdW-DF2": 0.3, "r²SCAN+rVV10": 0.26, "optB88-vdW": 0.26, "RPBE": 0.18, "range": "0.12 eV, 48% of their mean size (0.04 eV without RPBE)"}, "clean": {"rev-vdW-DF2": 0.15, "r²SCAN+rVV10": 0.15, "optB88-vdW": 0.13, "RPBE": 0.13}}, "reaction_energy_eV": {"clean": {"rev-vdW-DF2": -0.13, "r²SCAN+rVV10": -0.14, "optB88-vdW": -0.1, "RPBE": -0.1}}, "rise_of_the_top_from_the_clean_face_eV": {"rev-vdW-DF2": 1.23, "r²SCAN+rVV10": 1.23, "optB88-vdW": 1.17, "RPBE": 1.5, "range": "0.33 eV, 26% of their mean size (0.06 eV without RPBE)", "signs": "agree"}, "entrance": "PET-MAD pressed the molecule through the layer onto the slab and lifted it off in several ways, and DFT relaxed only the highest point of the lowest one or two, with the height of its centre held and springs that keep its bonds from stretching far, which can raise it. A point whose layer then moved by over 0.8 Å is passed over, so the easiest way in may be lower. It lay 5.0 Å from the slab, and at -0.19 eV against the free molecule in rev-vdW-DF2. So no clear barrier over the gas was seen, but the potential may hide one further in. The layer moved by up to 0.3 Å in that relaxation, so a point further in may lie higher.", "rates": {"about": "By transition-state theory, at kT/h over the highest in free energy of the top and the two sides, with no tunnelling, diffusion or count of equivalent paths. Where two fragments meet, a constant is per site, and is to be multiplied by both coverages. The adsorbate's atoms vibrate harmonically on a rigid slab, with imaginary modes and those under 50 cm⁻¹ raised to that, which understates the entropy of what is loosely bound. They leave out the layer's own vibrations and the entropy of its arrangements.", "°C": [200, 300, 400], "forward": {"rev-vdW-DF2_zero_point_change_to_the_top_eV": -0.04, "rev-vdW-DF2_prefactor_over_the_top_at_300_°C_per_s": "9.6e+12", "log10_rate_constant_per_s": {"rev-vdW-DF2": [12.8, 12.8, 12.9], "r²SCAN+rVV10": [13.0, 13.0, 13.0], "optB88-vdW": [12.7, 12.8, 12.9], "RPBE": [13.0, 13.1, 13.1], "range": [0.3, 0.3, 0.2], "range_without_RPBE": [0.3, 0.2, 0.1]}}, "backward": {"rev-vdW-DF2_zero_point_change_to_the_top_eV": -0.05, "rev-vdW-DF2_prefactor_over_the_top_at_300_°C_per_s": "6.6e+12", "log10_rate_constant_per_s": {"rev-vdW-DF2": [10.1, 10.6, 11.0], "r²SCAN+rVV10": [10.5, 11.0, 11.3], "optB88-vdW": [10.6, 11.0, 11.3], "RPBE": [11.3, 11.7, 11.9], "range": [1.2, 1.1, 0.9], "range_without_RPBE": [0.5, 0.4, 0.3]}}, "from_the_gas": {"about": "Of an ideal gas that is trapped at every collision, and then either leaves or takes this step, on 15 sites a nm². It assumes a free way to where the path begins, which may be a ready hole in the layer, so the real chance may be orders of magnitude lower.", "collisions_per_site_and_s_at_10_Pa": [10000.0, 9300.0, 8600.0], "log10_chance_per_collision_if_the_way_in_is_free": {"rev-vdW-DF2": [0.0, 0.0, 0.0], "r²SCAN+rVV10": [0.0, 0.0, 0.0], "optB88-vdW": [0.0, 0.0, 0.0], "RPBE": [-0.1, -0.4, -0.9], "range": [0.1, 0.4, 0.9], "range_without_RPBE": [0.0, 0.0, 0.0]}}}, "in_rev-vdW-DF2": {"apart": {"Si2H6*": "Si to 2 Ni (×2); H to 1 Ni (×4)", "H*": "H to 2 Ni", "SiH3SiH2*": "Si to 3 Ni and 1 Si; H to 1 Ni (×2); Si to 2 Ni"}, "along_the_path": {"before": {"eV_against_the_top_on_the_structures_mesh": -0.04, "parting_Si1–H4_Å": 1.76, "bonded": "Si to 2 Ni (×2); H to 1 Ni (×4)"}, "top": {"eV_against_the_top_on_the_structures_mesh": 0.0, "parting_Si1–H4_Å": 2.14, "bonded": "Si to 2 Ni and 1 Si; H to 1 Ni (×4); Si to 2 Ni"}, "after": {"eV_against_the_top_on_the_structures_mesh": -0.01, "parting_Si1–H4_Å": 2.49, "bonded": "Si to 2 Ni and 1 Si; H to 1 Ni (×3); H to 1 Ni and 1 Si; Si to 2 Ni"}}, "at_the_top": {"bonds_to_the_slab_Å": {"Si1–Ni(s)": [2.28, 2.29], "Si1–Si(s)": [2.93], "H3–Ni(s)": [1.59], "H4–Ni(s)": [1.53], "Si5–Ni(s)": [2.24, 2.4], "H7–Ni(s)": [1.57], "H8–Ni(s)": [1.55]}, "own_bonds_Å": {"Si1–H2": 1.5, "Si1–H3": 1.72, "Si1–Si5": 2.36, "Si5–H6": 1.5, "Si5–H7": 1.7, "Si5–H8": 1.76}, "bader_charge_e": -0.11, "bader_charges_e": {"Si1": 1.26, "H2": -0.64, "H3": -0.47, "H4": -0.24, "Si5": 1.45, "H6": -0.64, "H7": -0.45, "H8": -0.38}, "work_function_eV": {"the_layer_alone": 4.24, "with_it": 4.21}, "wavenumbers_cm-1": "394i 158 189 222 288 307 373 412 419 441 487 616 638 655 684 970 1034 1139 1548 1617 1690 1694 2072 2081", "to_the_nearest_spectators_Å": ["H4–H(l) 2.35", "Si1–H(l) 2.96", "Si5–H(l) 3.09"], "structure_Å": "Si1 0.00 0.00 1.52; H2 0.73 -0.24 2.81; H3 -0.87 -1.49 1.50; H4 1.69 1.09 0.80; Si5 -1.74 1.60 1.52; H6 -2.12 2.24 2.82; H7 -0.99 3.01 0.95; H8 -3.24 0.71 1.39; Si(s) -0.98 0.59 -1.18; Ni(s) 1.21 0.28 -0.41; Ni(s) -0.55 -1.56 -0.05; Ni(s) -1.42 2.79 -0.54; Ni(s) -3.12 1.00 -0.13; H(l) 3.46 -0.10 1.79; H(l) 1.00 -2.74 2.00; H(l) -3.03 4.41 1.67"}}, "doubts": ["Some of these results are doubtful; see the notes after them."], "notes_on_the_results": {"doubts": ["On PET-MAD 6 of 56 starts of Si2H6* broke up, so it may split where it reaches the slab, as most of those starts put it in a ready hole in the layer. Its state is only the lowest that stayed whole.", "On PET-MAD 20 of 40 starts of Si2H6* on the clean face broke up, so it may split as it lands. Its state is only the lowest that stayed whole."]}, "run_times": ["a search for a fragment's layers with the learned potential PET-MAD (152 atoms): 7,235 s on 16 vCPUs (AMD EPYC).", "anneals by molecular dynamics, and relaxations with a learned potential, and not DFT (96 atoms): 108 s on one shared H100.", "relaxations with a learned potential, and not DFT (96 atoms): 2 s on one shared H100.", "rev-vdW-DF2 relaxation of a slab in our DFT code, 5 runs (96 atoms): 134 to 288 s each on 16 vCPUs (AMD EPYC).", "rev-vdW-DF2 single point on a slab in our DFT code, with a search for lower electronic states, 3 runs (96 to 104 atoms): 38 to 777 s each on 16 vCPUs (AMD EPYC, Intel Xeon).", "a search for a fragment's poses with the learned potential PET-MAD (80 atoms): 359 s on 16 vCPUs (AMD EPYC).", "a search for a step's saddles with the learned potential PET-MAD, 2 runs (80 to 104 atoms): 597 to 760 s each on 16 vCPUs (AMD EPYC).", "a search for a fragment's poses among spectators with the learned potential PET-MAD (104 atoms): 1,478 s on 16 vCPUs (Intel Xeon).", "rev-vdW-DF2 search for a saddle and its ends in our DFT code, with the learned potential PET-MAD choosing the steps (104 atoms): 1,043 s on 16 vCPUs (Intel Xeon).", "r²SCAN+rVV10 single point on a slab in our DFT code, with a search for lower electronic states, 2 runs (96 to 104 atoms): 183 to 488 s each on 16 vCPUs (AMD EPYC, Intel Xeon).", "optB88-vdW single point on a slab in our DFT code, with a search for lower electronic states, 2 runs (96 to 104 atoms): 46 to 65 s each on 16 vCPUs (AMD EPYC).", "RPBE single point on a slab in our DFT code, with a search for lower electronic states, 2 runs (96 to 104 atoms): 63 to 250 s each on 16 vCPUs (AMD EPYC, Intel Xeon).", "rev-vdW-DF2 force constants of an adsorbate by finite differences in our DFT code, 2 runs (104 atoms): 343 to 862 s each on 16 vCPUs (Intel Xeon)."]}